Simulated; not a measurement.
{"series": "Capture at the levels of N_Ge–O_i in germanium", "what_changes": "the charge", "about": "These values are gathered from the members' own records, and the series may have further members that aren't given here. A pair of members is compared in the methods that have both. The methods disagree on it if two put it in opposite orders, each by more than any stated margin, and it's otherwise too close to tell if one is within that margin. Signs are counted likewise. A percentage is null where the mean size is within the margin. Agreement between methods doesn't show that they're right.", "quantities": [{"quantity": "the level above the valence band, in eV", "methods_and_checks": ["DFT, in supercells of 120 to 224 sites, with the screened hybrid HSE06, r²SCAN with 1/ε∞ of exact exchange (DD-r²SCAN), the middle-range hybrid HISS and plain r²SCAN. Each has its own band edges and its own curves, along the line between the two charges' minima. A small v is a vacancy. HSE06's levels passed their lab check, missing 55 measured ones, mostly in Si, Ge and GaN, by 0.13 eV on average (10% of the gap), while HISS's and r²SCAN's failed it. HSE06's differences within a host missed by 0.14 eV, nearly their own mean size, its only three in oxides were about 0.4 eV too shallow, and no gate oxide or silicon nitride was checked."], "members": [{"member": "(+1/0)", "note": "Its own record has further notes.", "HSE06": 0.26, "DD-r²SCAN": 0.13, "HISS": 0.24, "r²SCAN": 0.04}, {"member": "(0/-1)", "HSE06": 0.35, "DD-r²SCAN": 0.33, "HISS": 0.58, "r²SCAN": 0.19}], "agreement": {"margin": 0.03, "all methods": {"on_each_member's_sign": {"agree": 2, "disagree": 0}, "on_each_pair's_order": {"disagree": 0}}, "DD-r²SCAN against HSE06": {"on_each_member's_sign": {"agree": 2, "disagree": 0}, "on_each_pair's_order": {"disagree": 0}, "mean_difference": -0.075, "mean_absolute_difference_as_percent_of_the_mean_size": 24.6, "mean_absolute_difference_in_changes_between_members_as_percent_of_their_mean_size": 122.2}, "HISS against HSE06": {"on_each_member's_sign": {"agree": 2, "disagree": 0}, "on_each_pair's_order": {"disagree": 0}, "mean_difference": 0.105, "mean_absolute_difference_as_percent_of_the_mean_size": 41.0, "mean_absolute_difference_in_changes_between_members_as_percent_of_their_mean_size": 277.8}, "r²SCAN against HSE06": {"on_each_member's_sign": {"agree": 2, "disagree": 0}, "on_each_pair's_order": {"disagree": 0}, "mean_difference": -0.19, "mean_absolute_difference_as_percent_of_the_mean_size": 62.3, "mean_absolute_difference_in_changes_between_members_as_percent_of_their_mean_size": 66.7}}}, {"quantity": "the mean of the two charges' relaxation energies, in eV", "methods_and_checks": ["DFT, in supercells of 120 to 224 sites, with the screened hybrid HSE06, r²SCAN with 1/ε∞ of exact exchange (DD-r²SCAN), the middle-range hybrid HISS and plain r²SCAN. Each has its own band edges and its own curves, along the line between the two charges' minima. A small v is a vacancy. These missed their lab check: 20 in HSE06, mostly in GaN, were too large by 0.17 eV on average (53% of their mean), as an offset and not a factor, though changes within a host were good to 28%."], "members": [{"member": "(+1/0)", "note": "Its own record has further notes."}, {"member": "(0/-1)", "note": "HSE06's, DD-r²SCAN's and r²SCAN's rest on an extended curve."}]}, {"quantity": "the classical barrier to capturing a hole, in eV, where the level is in the gap and the curves give one under 2.5", "methods_and_checks": ["DFT, in supercells of 120 to 224 sites, with the screened hybrid HSE06, r²SCAN with 1/ε∞ of exact exchange (DD-r²SCAN), the middle-range hybrid HISS and plain r²SCAN. Each has its own band edges and its own curves, along the line between the two charges' minima. A small v is a vacancy. These missed their lab check: half of 16 in HSE06 were 0.12 to 2.3 eV where the measured activation energy is under 0.09, so a high one doesn't show that the real capture is slow."], "members": [{"member": "(+1/0)", "note": "Its own record has further notes.", "HSE06": 0.04, "DD-r²SCAN": 0.08, "HISS": 0.06, "r²SCAN": 0.09}, {"member": "(0/-1)", "note": "HSE06's, DD-r²SCAN's, HISS's and r²SCAN's rest on an extended curve.", "HSE06": 0.0, "DD-r²SCAN": 0.0, "HISS": 0.02, "r²SCAN": 0.01}], "agreement": {"margin": 0.03, "all methods": {"on_each_member's_sign": {"disagree": 0}, "on_each_pair's_order": {"disagree": 0}}, "DD-r²SCAN against HSE06": {"on_each_member's_sign": {"disagree": 0}, "on_each_pair's_order": {"disagree": 0}, "mean_difference": 0.02, "mean_absolute_difference_as_percent_of_the_mean_size": null, "mean_absolute_difference_in_changes_between_members_as_percent_of_their_mean_size": 100.0}, "HISS against HSE06": {"on_each_member's_sign": {"disagree": 0}, "on_each_pair's_order": {"disagree": 0}, "mean_difference": 0.02, "mean_absolute_difference_as_percent_of_the_mean_size": null, "mean_absolute_difference_in_changes_between_members_as_percent_of_their_mean_size": 0.0}, "r²SCAN against HSE06": {"on_each_member's_sign": {"disagree": 0}, "on_each_pair's_order": {"disagree": 0}, "mean_difference": 0.03, "mean_absolute_difference_as_percent_of_the_mean_size": null, "mean_absolute_difference_in_changes_between_members_as_percent_of_their_mean_size": 100.0}}}]}